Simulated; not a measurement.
{"formula": "Hg5Te4S", "space_group": "R3m", "property": "surface energy and work function", "of": {"face": "(1 0 -1 1)", "terminations": ["half a plane of Hg, with Te at 0.20 Å, Hg at 0.81 Å and Te at 1.01 Å beneath it as cut", "half a plane of Hg, with Te at 0.57 Å, Hg at 0.76 Å and S at 1.35 Å beneath it as cut"]}, "method": {"name": "r²SCAN+rVV10 on a slab", "program": "dft", "known_error": "In our r²SCAN tests, work functions were 0.2 eV too low on average and up to 0.7 (37 faces of 16 crystals), and five elements' mean surface energies within 21% of measurement; compounds' are untested."}, "notes": ["The surface stress is rough: in our test on one face of a metal, it went from 0.8 to 1.9 N/m with the mesh and the thickness.", "The cut leaves half of one plane on each side, and a face that ends in a whole plane can have very different values.", "The cut breaks 6.6 Hg–Te (2.80 to 2.83 Å) and 1.8 Hg–S (2.69 Å) bonds per nm², for the two new faces together.", "The slab's two sides differ, so its energy and stress are their means, and any pair of numbers is in the order of the terminations.", "The slab is bare and stoichiometric. A learned potential (PET-OMat) chose its cut and starting positions, from which r²SCAN+rVV10 relaxed it, with its middle held. A reconstruction may have been missed, and no other thickness was tried.", "The values leave out spin–orbit coupling."], "caution": "Some of these results are doubtful; see the notes after them.", "values": {"mean_surface_energy_J_per_m2": 0.32, "work_function_eV": [4.91, 4.2], "mean_tensile_surface_stress_averaged_over_directions_N_per_m": 0.1, "outer_atoms_move_out_from_slab_middle_A": [{"Hg": -1.4}, {"Hg": -1.36}]}, "structure": {"cell": {"a": 4.53, "c": 55.433}, "sites": [["Hg", "3a", 0, 0, 0], ["Hg", "3a", 0, 0, 0.1949], ["Hg", "3a", 0, 0, 0.3904], ["Hg", "3a", 0, 0, 0.5973], ["Hg", "3a", 0, 0, 0.7925], ["Te", "3a", 0, 0, 0.1443], ["Te", "3a", 0, 0, 0.5467], ["Te", "3a", 0, 0, 0.742], ["Te", "3a", 0, 0, 0.9489], ["S", "3a", 0, 0, 0.3444]], "relaxed_in": "r²SCAN+rVV10", "starting_structure": "a calculated one from the Alexandria database", "slab": {"atoms": 60, "thickness_A": 11.7, "surface_cell": {"a": 9.06, "b": 18.66, "gamma": 97.0}}}, "ground_state": {"method": "r²SCAN+rVV10", "program": "dft", "energy_above_hull_meV_per_atom": 34, "magnetic_order": "none"}, "notes_on_the_results": {"notes": ["Relaxing forms new Hg–Te bonds of 3.05 Å in place of severed ones.", "It moves Hg atoms by up to 2.1 Å, so the values are of a face that has rearranged, and may no longer end as it was cut.", "The slab has a gap of 0.17 eV, at whose middle the Fermi level is taken.", "The atoms of so soft a crystal can stay where the learned potential left them, with forces under the limit, so the outer atoms' moves are unsure.", "Another cut of this face gives 0.3 J/m², as the mean of its two sides.", "The remaining notes are on the crystal's structure and ground state.", "The ground state's bands, in r²SCAN+rVV10, touch or overlap only slightly, and that functional can close a real gap."]}, "run_times": {"this_property": ["The learned potential PET-OMat, first guess at the structure, which DFT may not use (10 atoms): 7 s on 4 vCPUs (AMD EPYC).", "The learned potential PET-OMat, screening and relaxations of candidate slabs, 3 runs (at most 112 atoms): from 25 s (1 face) to 6.3 min (14 faces) on 16 vCPUs (AMD EPYC), summing to 8.9 min.", "r²SCAN+rVV10 relaxation in a fixed cell, 4 runs (cell with vacuum): from 15 s (10 atoms, 64 k-points, 5 steps) to 10 min (60 atoms, 8 k-points, 15 steps) on 16 vCPUs (AMD EPYC), summing to 19 min.", "r²SCAN+rVV10 single point, 6 runs: from 41 s (10 atoms, 576 k-points) to 4.1 min (60 atoms, 18 k-points, cell with vacuum) on 16 vCPUs (AMD EPYC), summing to 15 min.", "r²SCAN+rVV10 single point (10 atoms, 144 k-points, cell with vacuum): 36 s on 4 vCPUs (AMD EPYC).", "r²SCAN+rVV10 single point with band energies, 3 runs (cell with vacuum): from 4.4 min (50 atoms, 21 k-points, bands at 11 k-points) to 5.5 min (60 atoms, 18 k-points, bands at 10 k-points) on 16 vCPUs (AMD EPYC), summing to 15 min.", "Together these used 15 vCPU-hours.", "These runs were for 4 cuts of its faces together."]}}